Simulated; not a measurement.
{"formula": "CsSnCl3", "space_group": "Pm-3m", "property": "the band gap in LAK, TASK, mTASK or HLE17, semilocal stand-ins for a hybrid", "method": {"name": "a meta-GGA made for gaps, starting from the crystal as relaxed in r²SCAN+rVV10", "program": "VASP 6.6.1", "settings": {"functional": "TASK"}, "run_in": "TASK", "in_general": "Each meta-GGA is self-consistent on the ground state's structure and magnetic order, without spin–orbit coupling. Against measured gaps, our mean signed errors for s–p semiconductors and for insulators over 4.5 eV were: TASK +0.1 and −0.5 eV, mTASK +0.4 and +0.5, LAK −0.2 and −2.4, HLE17 −0.3 and −1.7, and r²SCAN −0.6 and −2.5. All were low for oxides with empty d shells, and TASK averaged −0.7 in oxides and fluorides. VASP gives the levels, and our own scripts find the band edges. Any check in GPAW calls Libxc through a wrapper of our own for LAK and HLE17, and makes some of its PAW files afresh."}, "structure": {"cell": {"a": 5.521}, "sites": [["Cs", "1a", 0, 0, 0], ["Sn", "1b", 0.5, 0.5, 0.5], ["Cl", "3c", 0, 0.5, 0.5]], "relaxed_in": "r²SCAN+rVV10", "starting_structure": "a calculated one from the Materials Project"}, "values": {"band_gap_in_TASK_in_eV": 1.56, "excess_of_the_least_direct_gap_over_the_band_gap_in_TASK_in_eV": 0}, "notes_on_the_results": {"notes": ["Band gap in TASK, by VASP, on the structure that r²SCAN+rVV10 gave: 1.56 eV, direct, at R.", "Band gap in r²SCAN+rVV10 itself, by our DFT code in the ground state: 0.81 eV, direct, at R."]}, "run_times": {"this_calculation": ["VASP, TASK ground state and band-edge search (5 atoms, 108 k-points): 49 s on 16 vCPUs (Intel Xeon)."]}}